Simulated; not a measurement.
{"material": "Al0.75Sc0.25N with In on 8.33% of the cation sites, stress-free", "series": ["Wurtzites with 4 In on cation sites, in a cell of 48 formula units, stress-free: the host changes", "Al0.75Sc0.25N with 4 X on cation sites, in a cell of 48 formula units, stress-free: the element X changes", "Al0.75Sc0.25N with n In on cation sites, in a cell of 48 formula units, stress-free: the number n changes"], "method": "Plane-wave PAW DFT in our DFT code, with static nuclei, in a neutral periodic cell of 48 formula units, Al32Sc12In4N48. Structures were searched with the learned potential PET-MAD, which also proposed the steps, and relaxed on r²SCAN+rVV10's forces at the k-point (¼, ¼, ¼). Values in r²SCAN, PBEsol and LDA are each relaxed again in that functional, on its own lattice, and HSE06's are single points on the r²SCAN+rVV10 structures. Energies, gaps and charges are taken on four k-points that include Γ, after a search for lower electronic states, which also tries spin in the main method, and in the others if the gap is narrow. A gap is between the last filled and the first empty level there, a defect's included. The smooth cutoff is centred at 570 eV, or 510 eV in HSE06. The cell's size and c/a are free, and it keeps its hexagonal or cubic shape. The cations are in one fixed quasi-random arrangement. Coordinations are Hoppe's effective ones, with their weighted bond lengths. The layered structure is the wurtzite's own cell, relaxed with each column's mean buckling held at zero, so it needn't be a minimum. Rock salt and zinc blende have a quasi-random arrangement of their own. Two cells' levels are lined up by the mean electrostatic potential at their N atoms. There is no vibrational, surface or interface energy.", "known_errors": ["The checks against measurements give mean differences, for r²SCAN+rVV10 unless another method is named. Our marks were set beforehand. A value's is in brackets, and changes between compositions or stresses have to be within 50% of their size, with 80% going the right way.", "The lattice constant a, against AlScN and GaScN films: 0.8% off on 13 values (mark 1%); the changes are 31% off; 9 of 9 go the right way. This met our marks.", "The ratio c/a, against AlScN, AlBN, GaScN and ZnMgO films: 0.9% off on 20 values (mark 1.5%); the changes are 33% off; 12 of 12 go the right way. This met our marks.", "The HSE06 gap, against AlScN, AlBN, AlYN and ZnMgO films: 12% off on 13 values (mark 10%); the changes are 39% off; 7 of 8 go the right way. This missed our marks.", "The dopant's share past which rock salt is lower than wurtzite, against where it first appears in films: 33% off on 4 values (mark 25%). This missed our marks. It's 49% against 35 to 40% in AlScN, 37% against 58% in ZnMgO, and 19% against 30% in AlCrN.", "Other dopants weren't checked, nor the effects of vacancies or strain.", "VASP's r²SCAN+rVV10 differs by 1% on 7 energies (of 339 meV per formula unit on average).", "In undoped crystals, on 33 energies (of 350 meV per formula unit on average), the differences from the RPA are 3% for r²SCAN+rVV10, 5% for r²SCAN, 9% for PBEsol, 6% for LDA and 4% for HSE06.", "A doped cell's stress-free phases are searched twice, the second time harder. So a lower form may remain.", "Another quasi-random arrangement of the dopants changed 36 energies between phases by 5% on average, and 27 meV per formula unit at most."], "energy_over_the_wurtzite_phase_meV_per_formula_unit": {"layered hexagonal (held flat)": {"r²SCAN+rVV10": 148.3, "r²SCAN": 159.1, "PBEsol": 113.4, "LDA": 107.1, "HSE06": 148.8, "methods_agree_on_the_sign": "yes"}, "rock salt": {"r²SCAN+rVV10": 214.6, "r²SCAN": 261.0, "PBEsol": 140.6, "LDA": 122.6, "HSE06": 228.0, "methods_agree_on_the_sign": "yes"}, "zinc blende": {"r²SCAN+rVV10": 91.4, "r²SCAN": 90.8, "PBEsol": 83.4, "LDA": 85.5, "HSE06": 95.1, "methods_agree_on_the_sign": "yes"}}, "lowest_of_these": {"r²SCAN+rVV10": "wurtzite", "r²SCAN": "wurtzite", "PBEsol": "wurtzite", "LDA": "wurtzite", "HSE06": "wurtzite"}, "changes": {"from": "AlN with Sc on 25% of the cation sites, stress-free", "the layered hexagonal (held flat) phase's energy over the wurtzite phase's, in meV per formula unit": {"r²SCAN+rVV10": 36.7, "r²SCAN": 36.8, "PBEsol": 38.6, "LDA": 40.7, "HSE06": 39.1, "methods_agree_on_the_sign": "yes"}, "the rock salt phase's energy over the wurtzite phase's, in meV per formula unit": {"r²SCAN+rVV10": 56.9, "r²SCAN": 58.6, "PBEsol": 66.1, "LDA": 69.2, "HSE06": 67.7, "methods_agree_on_the_sign": "yes"}, "the zinc blende phase's energy over the wurtzite phase's, in meV per formula unit": {"r²SCAN+rVV10": -8.4, "r²SCAN": -8.1, "PBEsol": -10.0, "LDA": -11.0, "HSE06": -8.6, "methods_agree_on_the_sign": "yes"}, "the wurtzite phase's gap, in eV": {"r²SCAN+rVV10": -0.26, "r²SCAN": -0.28, "PBEsol": -0.3, "LDA": -0.09, "HSE06": -0.38, "methods_agree_on_the_sign": "yes"}, "the wurtzite phase's last filled and first empty levels, in eV": {"HSE06": [0.2, -0.18]}}, "phases": {"wurtzite": {"search": "PET-MAD relaxed 51 starts, of which 51 kept this phase, and r²SCAN+rVV10 refined 2.", "r²SCAN+rVV10": {"a_A": 3.25, "c_A": 5.077, "c_over_a": 1.562, "mean_u": 0.3891, "least_and_most_buckling_of_a_column_A": [0.36, 0.68], "volume_per_cation_site_A3": 23.22, "by_element": {"Al": {"coordination": 4.0, "bond_A": 1.906, "bader_charge_e": 2.49}, "In": {"coordination": 4.0, "bond_A": 2.122, "bader_charge_e": 1.54}, "Sc": {"coordination": 4.0, "bond_A": 2.078, "bader_charge_e": 1.89}, "N": {"coordination": 3.8, "bond_A": 1.946, "bader_charge_e": -2.26}}}, "r²SCAN": {"a_A": 3.254, "c_A": 5.09}, "PBEsol": {"a_A": 3.254, "c_A": 5.075}, "LDA": {"a_A": 3.229, "c_A": 5.028}, "gap_eV": {"r²SCAN+rVV10": 3.67, "r²SCAN": 3.69, "PBEsol": 3.13, "LDA": 3.31, "HSE06": 4.43}}, "layered hexagonal (held flat)": {"r²SCAN+rVV10": {"a_A": 3.431, "c_A": 4.322, "c_over_a": 1.26, "mean_u": 0.5, "least_and_most_buckling_of_a_column_A": [0.0, 0.0], "volume_per_cation_site_A3": 22.03, "by_element": {"Al": {"coordination": 4.5, "bond_A": 1.972, "bader_charge_e": 2.51}, "In": {"coordination": 4.8, "bond_A": 2.157, "bader_charge_e": 1.62}, "Sc": {"coordination": 4.8, "bond_A": 2.112, "bader_charge_e": 1.89}, "N": {"coordination": 4.5, "bond_A": 2.013, "bader_charge_e": -2.28}}}, "r²SCAN": {"a_A": 3.435, "c_A": 4.33}, "PBEsol": {"a_A": 3.437, "c_A": 4.314}, "LDA": {"a_A": 3.41, "c_A": 4.272}, "gap_eV": {"r²SCAN+rVV10": 2.34, "r²SCAN": 2.36, "PBEsol": 1.94, "LDA": 1.9, "HSE06": 3.21}, "last_filled_and_first_empty_levels'_shifts_from_the_wurtzite_phase_eV": {"HSE06": [1.15, -0.06]}}, "rock salt": {"search": "PET-MAD relaxed 51 starts, of which 51 kept this phase, and r²SCAN+rVV10 refined 2.", "r²SCAN+rVV10": {"a_A": 4.228, "volume_per_cation_site_A3": 18.89, "by_element": {"Al": {"coordination": 5.8, "bond_A": 2.069, "bader_charge_e": 2.52}, "Sc": {"coordination": 5.9, "bond_A": 2.168, "bader_charge_e": 1.9}, "In": {"coordination": 5.9, "bond_A": 2.207, "bader_charge_e": 1.68}, "N": {"coordination": 5.7, "bond_A": 2.099, "bader_charge_e": -2.3}}}, "r²SCAN": {"a_A": 4.234}, "PBEsol": {"a_A": 4.228}, "LDA": {"a_A": 4.193}, "gap_eV": {"r²SCAN+rVV10": 2.31, "r²SCAN": 2.33, "PBEsol": 1.84, "LDA": 1.8, "HSE06": 3.14}, "last_filled_and_first_empty_levels'_shifts_from_the_wurtzite_phase_eV": {"HSE06": [0.89, -0.4]}}, "zinc blende": {"search": "PET-MAD relaxed 51 starts, of which 51 kept this phase, and r²SCAN+rVV10 refined 2.", "r²SCAN+rVV10": {"a_A": 4.539, "volume_per_cation_site_A3": 23.37, "by_element": {"Al": {"coordination": 4.0, "bond_A": 1.911, "bader_charge_e": 2.48}, "Sc": {"coordination": 4.0, "bond_A": 2.069, "bader_charge_e": 1.87}, "In": {"coordination": 4.0, "bond_A": 2.128, "bader_charge_e": 1.49}, "N": {"coordination": 3.8, "bond_A": 1.95, "bader_charge_e": -2.25}}}, "r²SCAN": {"a_A": 4.545}, "PBEsol": {"a_A": 4.542}, "LDA": {"a_A": 4.504}, "gap_eV": {"r²SCAN+rVV10": 3.35, "r²SCAN": 3.38, "PBEsol": 2.88, "LDA": 2.89, "HSE06": 4.08}, "last_filled_and_first_empty_levels'_shifts_from_the_wurtzite_phase_eV": {"HSE06": [-0.16, -0.5]}}}, "r²SCAN+rVV10_structure_of_the_wurtzite_phase": {"cell_A": [[9.749, 0.0, 0.0], [0.0, 11.258, 0.0], [0.0, 0.0, 10.154]], "fractional_positions": {"Al": "0.0000 0.0029 0.9999; 0.1613 0.2484 0.0082; 0.9990 0.1610 0.2516; 0.1634 0.4076 0.2517; 0.9935 0.9997 0.5010; 0.1547 0.2489 0.4967; 0.9956 0.1586 0.7512; 0.0023 0.4969 0.0062; 0.1587 0.9235 0.2572; 0.9958 0.4995 0.5022; 0.1585 0.7548 0.5110; 0.9906 0.6695 0.7491; 0.1595 0.9199 0.7466; 0.3319 0.1725 0.2621; 0.5018 0.4081 0.2624; 0.5093 0.2469 0.4996; 0.3315 0.4962 0.0159; 0.5009 0.7548 0.9974; 0.5069 0.9232 0.2569; 0.5088 0.7550 0.5041; 0.5029 0.9158 0.7452; 0.8391 0.2411 0.0045; 0.6679 0.1612 0.2574; 0.6736 0.9978 0.5030; 0.8345 0.2436 0.5001; 0.6737 0.1592 0.7462; 0.8358 0.7551 0.9939; 0.8345 0.9240 0.2522; 0.6730 0.5037 0.5023; 0.8337 0.7534 0.5070; 0.6727 0.6790 0.7478; 0.8388 0.9170 0.7479", "In": "0.1649 0.4131 0.7557; 0.0009 0.6730 0.2523; 0.8348 0.4102 0.7491; 0.6661 0.5059 0.9971", "Sc": "0.1587 0.7515 0.9843; 0.3275 0.9993 0.0084; 0.5013 0.2494 0.0019; 0.3326 0.9956 0.4823; 0.3300 0.1607 0.7378; 0.5037 0.4158 0.7380; 0.3344 0.6761 0.2421; 0.3298 0.4997 0.4799; 0.3384 0.6713 0.7434; 0.6723 0.9954 0.9925; 0.8336 0.4084 0.2482; 0.6670 0.6756 0.2485", "N": "0.9998 0.0022 0.1905; 0.1636 0.2440 0.1975; 0.9964 0.1613 0.4384; 0.1460 0.4090 0.4382; 0.9976 0.9997 0.6884; 0.1469 0.2383 0.6813; 0.0011 0.1660 0.9424; 0.1672 0.4153 0.9662; 0.0118 0.4940 0.1899; 0.1704 0.7727 0.1849; 0.9977 0.6669 0.4613; 0.1453 0.9113 0.4425; 0.0003 0.5150 0.6850; 0.1509 0.7567 0.7027; 0.9815 0.6539 0.9383; 0.1548 0.9274 0.9321; 0.3325 0.0051 0.2261; 0.5019 0.2453 0.2104; 0.3314 0.1830 0.4510; 0.5176 0.4105 0.4507; 0.3319 0.9823 0.6901; 0.5161 0.2374 0.6863; 0.3201 0.1718 0.9451; 0.4822 0.4199 0.9424; 0.3337 0.4852 0.2112; 0.5012 0.7710 0.1829; 0.3324 0.6880 0.4548; 0.5200 0.9126 0.4419; 0.3347 0.5024 0.6788; 0.5162 0.7585 0.6885; 0.3437 0.6582 0.9593; 0.4947 0.9104 0.9315; 0.6675 0.0025 0.1999; 0.8326 0.2307 0.1919; 0.6708 0.1613 0.4447; 0.8332 0.4129 0.4569; 0.6709 0.9961 0.6952; 0.8354 0.2302 0.6853; 0.6809 0.1705 0.9327; 0.8489 0.4040 0.9632; 0.6532 0.4966 0.2076; 0.8320 0.7702 0.1792; 0.6712 0.6689 0.4525; 0.8341 0.9159 0.4426; 0.6684 0.5203 0.6901; 0.8348 0.7566 0.6931; 0.6679 0.6874 0.9375; 0.8512 0.9132 0.9340"}}, "run_times": ["one phase's search with PET-MAD, and its r²SCAN+rVV10 relaxations in our DFT code, 6 runs (96 atoms): 137 to 252 s each on 8 vCPUs (AMD EPYC).", "one route's r²SCAN+rVV10 relaxations and elastic bands in our DFT code, with starts and steps from PET-MAD (96 atoms): 911 s on 8 vCPUs (AMD EPYC).", "r²SCAN+rVV10 single points in our DFT code, with a search for lower electronic states and Bader charges (96 atoms): 370 s on 16 vCPUs (AMD EPYC).", "the phases, bands and saddle relaxed again in r²SCAN, in our DFT code, with steps from PET-MAD (96 atoms): 498 s on 8 vCPUs (AMD EPYC).", "r²SCAN single points in our DFT code, with a search for lower electronic states (96 atoms): 110 s on 16 vCPUs (AMD EPYC).", "the phases, bands and saddle relaxed again in PBEsol, in our DFT code, with steps from PET-MAD (96 atoms): 553 s on 8 vCPUs (AMD EPYC).", "PBEsol single points in our DFT code, with a search for lower electronic states (96 atoms): 60 s on 16 vCPUs (AMD EPYC).", "the phases, bands and saddle relaxed again in LDA, in our DFT code, with steps from PET-MAD (96 atoms): 422 s on 8 vCPUs (AMD EPYC).", "LDA single points in our DFT code, with a search for lower electronic states (96 atoms): 32 s on 16 vCPUs (AMD EPYC).", "HSE06 single points in our DFT code, with a search for lower electronic states (96 atoms): 32 s on one H200."]}